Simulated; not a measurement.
{"material": "amorphous Si₀.₇P₀.₃O₂.₁₅ on GaN", "family": "amorphous insulators on GaN and silicon carbide", "design": {"channel": "GaN", "host": "Si", "guest": "P", "share": 0.3, "nitrogen": 0}, "what": "one periodic stack of amorphous Si₀.₇P₀.₃O₂.₁₅ and GaN(0001), with two interfaces", "formula": "Ga120H18N120O95P12Si28", "method": "Quenched from the melt with the learned potential PET-MAD, and partly relaxed in r²SCAN with the channel's inner planes held. The barriers use this stack's line-up, HSE06 edges for the channel, and dielectric-dependent PBE0 edges for the vibrating glass. The channel is two mirrored halves, whose backs are capped with hydrogen and face each other across a gap.", "check_against_measurements": {"summary": "Barriers for holes were compared with 18 photoemission values from three groups, mostly of simple oxides on GaN. A change of insulator within one group's values was 0.63 eV off, against 1.03 eV for predicting no change, but among the metal oxides alone it was hardly better than predicting no change. Barriers for electrons failed the same check (1.6 eV off, no better than no change), and oxynitrides, the interface's own dipole and the other properties are unchecked.", "properties": {"barrier for holes": {"bar": "missed, with an error in a change of 0.63 eV, where 0.5 was allowed and predicting no change gives 1.03", "least_change_taken_as_resolved": "0.65 eV"}}, "failed": {"barrier for electrons": "an error in a change of 1.63 eV, against a bar of 0.50 and 1.60 for predicting no change"}}, "known_limit": "Against 12 measured cases on GaN and SiC, ten of this method's conduction edges were within about 0.8 eV, as often high as low. MgO's was about 3 eV too low, and that of an oxide of Al and Ti 1.5 eV too high. So a change in the barrier for electrons between insulators was no better than predicting none.", "caveats": ["By our own rule, a cell is partly crystallised if its cations' strongest Bragg peak is over half a perfect crystal's. Glassy ones have 0.15 to 0.4 of it, and some lie between.", "The hybrid's gaps of these glasses can miss those of real films by about 2 eV either way. Silica's is 9.9 eV against a measured 8.9 (Afanas'ev and Stesmans, 2000), and MgO's barriers on GaN are 2.3 eV for holes and 0.1 for electrons, against a measured 1.2 and 2.8 (Supardan and colleagues, 2019)."], "against_photoemission": "This very pair wasn't compared. In the check's SiO₂ on GaN, the barrier for holes is within 0.1 eV of the median of 2 series of measurements (whose values span 1.2 eV). This design may miss by another amount.", "quench_ps": 13.8, "partly_crystallised": false, "strongest_bragg_peak_of_the_cations": 0.278, "barriers_ev": {"electrons": 3.918, "holes": 2.297}, "r2scan_gap_at_one_k_point_ev": 1.969, "largest_force_left_ev_angstrom": 0.114, "structure_from_learned_potential": {"lattice_angstrom": [[9.567, 5.524, 0.0], [-9.567, 5.524, 0.0], [0.0, 0.0, 48.916]], "sites_fractional": [["Ga", 0.9971, 0.4963, 0.5748], ["Ga", 0.1655, 0.8395, 0.5758], ["Ga", 0.9996, 1.0, 0.5721], ["Ga", 0.1625, 0.3339, 0.5708], ["Ga", 0.3391, 0.6658, 0.5737], ["Ga", 0.346, 0.1689, 0.5709], ["Ga", 0.4888, 0.4896, 0.5736], ["Ga", 0.6702, 0.8341, 0.5718], ["Ga", 0.4988, 0.9956, 0.5771], ["Ga", 0.6686, 0.3395, 0.5726], ["Ga", 0.8431, 0.6702, 0.5736], ["Ga", 0.8342, 0.1656, 0.5752], ["N", 0.1676, 0.6684, 0.5643], ["N", 0.3354, 0.9944, 0.5601], ["N", 0.1718, 0.1661, 0.5607], ["N", 0.3308, 0.5, 0.5588], ["N", 0.5035, 0.8347, 0.56], ["N", 0.5047, 0.3351, 0.5582], ["N", 0.6662, 0.6612, 0.5632], ["N", 0.8329, 0.0012, 0.559], ["N", 0.6649, 0.1671, 0.5634], ["N", 0.8367, 0.5017, 0.5598], ["N", 0.0044, 0.8371, 0.5592], ["N", 0.9943, 0.3314, 0.5598], ["Ga", 0.1667, 0.6672, 0.5219], ["Ga", 0.3337, 0.998, 0.5207], ["Ga", 0.1673, 0.1662, 0.5205], ["Ga", 0.3334, 0.5005, 0.5198], ["Ga", 0.5003, 0.8342, 0.5206], ["Ga", 0.5008, 0.3337, 0.5194], ["Ga", 0.6667, 0.6655, 0.5213], ["Ga", 0.8332, 0.0007, 0.52], ["Ga", 0.6659, 0.1658, 0.5219], ["Ga", 0.834, 0.5001, 0.5204], ["Ga", 0.0013, 0.8341, 0.5201], ["Ga", 0.9983, 0.3328, 0.5204], ["N", 0.0, 0.5, 0.5074], ["N", 0.1667, 0.8333, 0.5074], ["N", 0.0, 0.0, 0.5074], ["N", 0.1667, 0.3333, 0.5074], ["N", 0.3333, 0.6667, 0.5074], ["N", 0.3333, 0.1667, 0.5074], ["N", 0.5, 0.5, 0.5074], ["N", 0.6667, 0.8333, 0.5074], ["N", 0.5, 0.0, 0.5074], ["N", 0.6667, 0.3333, 0.5074], ["N", 0.8333, 0.6667, 0.5074], ["N", 0.8333, 0.1667, 0.5074], ["Ga", 0.0, 0.5, 0.4674], ["Ga", 0.1667, 0.8333, 0.4674], ["Ga", 0.0, 0.0, 0.4674], ["Ga", 0.1667, 0.3333, 0.4674], ["Ga", 0.3333, 0.6667, 0.4674], ["Ga", 0.3333, 0.1667, 0.4674], ["Ga", 0.5, 0.5, 0.4674], ["Ga", 0.6667, 0.8333, 0.4674], ["Ga", 0.5, 0.0, 0.4674], ["Ga", 0.6667, 0.3333, 0.4674], ["Ga", 0.8333, 0.6667, 0.4674], ["Ga", 0.8333, 0.1667, 0.4674], ["N", 0.1667, 0.6667, 0.4543], ["N", 0.3333, 1.0, 0.4543], ["N", 0.1667, 0.1667, 0.4543], ["N", 0.3333, 0.5, 0.4543], ["N", 0.5, 0.8333, 0.4543], ["N", 0.5, 0.3333, 0.4543], ["N", 0.6667, 0.6667, 0.4543], ["N", 0.8333, 1.0, 0.4543], ["N", 0.6667, 0.1667, 0.4543], ["N", 0.8333, 0.5, 0.4543], ["N", 0.0, 0.8333, 0.4543], ["N", 1.0, 0.3333, 0.4543], ["Ga", 0.1667, 0.6667, 0.4143], ["Ga", 0.3333, 1.0, 0.4143], ["Ga", 0.1667, 0.1667, 0.4143], ["Ga", 0.3333, 0.5, 0.4143], ["Ga", 0.5, 0.8333, 0.4143], ["Ga", 0.5, 0.3333, 0.4143], ["Ga", 0.6667, 0.6667, 0.4143], ["Ga", 0.8333, 1.0, 0.4143], ["Ga", 0.6667, 0.1667, 0.4143], ["Ga", 0.8333, 0.5, 0.4143], ["Ga", 0.0, 0.8333, 0.4143], ["Ga", 1.0, 0.3333, 0.4143], ["N", 0.0, 0.5, 0.4012], ["N", 0.1667, 0.8333, 0.4012], ["N", 0.0, 0.0, 0.4012], ["N", 0.1667, 0.3333, 0.4012], ["N", 0.3333, 0.6667, 0.4012], ["N", 0.3333, 0.1667, 0.4012], ["N", 0.5, 0.5, 0.4012], ["N", 0.6667, 0.8333, 0.4012], ["N", 0.5, 0.0, 0.4012], ["N", 0.6667, 0.3333, 0.4012], ["N", 0.8333, 0.6667, 0.4012], ["N", 0.8333, 0.1667, 0.4012], ["Ga", 0.0, 0.5, 0.3612], ["Ga", 0.1667, 0.8333, 0.3612], ["Ga", 0.0, 0.0, 0.3612], ["Ga", 0.1667, 0.3333, 0.3612], ["Ga", 0.3333, 0.6667, 0.3612], ["Ga", 0.3333, 0.1667, 0.3612], ["Ga", 0.5, 0.5, 0.3612], ["Ga", 0.6667, 0.8333, 0.3612], ["Ga", 0.5, 0.0, 0.3612], ["Ga", 0.6667, 0.3333, 0.3612], ["Ga", 0.8333, 0.6667, 0.3612], ["Ga", 0.8333, 0.1667, 0.3612], ["N", 0.1667, 0.6667, 0.3481], ["N", 0.3333, 1.0, 0.3481], ["N", 0.1667, 0.1667, 0.3481], ["N", 0.3333, 0.5, 0.3481], ["N", 0.5, 0.8333, 0.3481], ["N", 0.5, 0.3333, 0.3481], ["N", 0.6667, 0.6667, 0.3481], ["N", 0.8333, 1.0, 0.3481], ["N", 0.6667, 0.1667, 0.3481], ["N", 0.8333, 0.5, 0.3481], ["N", 0.0, 0.8333, 0.3481], ["N", 1.0, 0.3333, 0.3481], ["H", 0.3333, 1.0, 0.3273], ["H", 0.1667, 0.1667, 0.3273], ["H", 0.3333, 0.5, 0.3273], ["H", 0.5, 0.8333, 0.3273], ["H", 0.6667, 0.6667, 0.3273], ["H", 0.6667, 0.1667, 0.3273], ["H", 0.8333, 0.5, 0.3273], ["H", 0.0, 0.8333, 0.3273], ["H", 1.0, 0.3333, 0.3273], ["Ga", 0.0124, 0.5048, 0.9988], ["Ga", 0.1706, 0.8293, 0.0008], ["Ga", 0.0027, 0.9982, 0.0032], ["Ga", 0.1666, 0.3365, 0.9992], ["Ga", 0.3337, 0.6645, 0.0005], ["Ga", 0.3309, 0.1633, 0.0008], ["Ga", 0.4943, 0.4941, 0.0031], ["Ga", 0.6619, 0.8254, 0.9977], ["Ga", 0.4969, 0.9937, 0.9965], ["Ga", 0.6676, 0.3287, 0.0058], ["Ga", 0.827, 0.6619, 0.9994], ["Ga", 0.8377, 0.1562, 0.9972], ["N", 0.1699, 0.6656, 0.0156], ["N", 0.337, 0.0011, 0.0131], ["N", 0.1712, 0.1725, 0.0141], ["N", 0.331, 0.4985, 0.0146], ["N", 0.5017, 0.8335, 0.0123], ["N", 0.5008, 0.3283, 0.0141], ["N", 0.6664, 0.6625, 0.0136], ["N", 0.8287, 0.9895, 0.0134], ["N", 0.6696, 0.1614, 0.011], ["N", 0.8358, 0.4991, 0.0109], ["N", 0.9978, 0.824, 0.0122], ["N", 0.9942, 0.3296, 0.0122], ["Ga", 0.1676, 0.6665, 0.0539], ["Ga", 0.3347, 0.0001, 0.0527], ["Ga", 0.1681, 0.169, 0.0535], ["Ga", 0.3318, 0.5, 0.0536], ["Ga", 0.5003, 0.8334, 0.0522], ["Ga", 0.4989, 0.3325, 0.0541], ["Ga", 0.6674, 0.6676, 0.0532], ["Ga", 0.8315, 0.9983, 0.0529], ["Ga", 0.6671, 0.1633, 0.0525], ["Ga", 0.8359, 0.5017, 0.053], ["Ga", 0.0002, 0.8316, 0.0529], ["Ga", 0.999, 0.3326, 0.0522], ["N", 0.0, 0.5, 0.0662], ["N", 0.1667, 0.8333, 0.0662], ["N", 0.0, 0.0, 0.0662], ["N", 0.1667, 0.3333, 0.0662], ["N", 0.3333, 0.6667, 0.0662], ["N", 0.3333, 0.1667, 0.0662], ["N", 0.5, 0.5, 0.0662], ["N", 0.6667, 0.8333, 0.0662], ["N", 0.5, 0.0, 0.0662], ["N", 0.6667, 0.3333, 0.0662], ["N", 0.8333, 0.6667, 0.0662], ["N", 0.8333, 0.1667, 0.0662], ["Ga", 0.0, 0.5, 0.1062], ["Ga", 0.1667, 0.8333, 0.1062], ["Ga", 0.0, 0.0, 0.1062], ["Ga", 0.1667, 0.3333, 0.1062], ["Ga", 0.3333, 0.6667, 0.1062], ["Ga", 0.3333, 0.1667, 0.1062], ["Ga", 0.5, 0.5, 0.1062], ["Ga", 0.6667, 0.8333, 0.1062], ["Ga", 0.5, 0.0, 0.1062], ["Ga", 0.6667, 0.3333, 0.1062], ["Ga", 0.8333, 0.6667, 0.1062], ["Ga", 0.8333, 0.1667, 0.1062], ["N", 0.1667, 0.6667, 0.1193], ["N", 0.3333, 1.0, 0.1193], ["N", 0.1667, 0.1667, 0.1193], ["N", 0.3333, 0.5, 0.1193], ["N", 0.5, 0.8333, 0.1193], ["N", 0.5, 0.3333, 0.1193], ["N", 0.6667, 0.6667, 0.1193], ["N", 0.8333, 1.0, 0.1193], ["N", 0.6667, 0.1667, 0.1193], ["N", 0.8333, 0.5, 0.1193], ["N", 0.0, 0.8333, 0.1193], ["N", 1.0, 0.3333, 0.1193], ["Ga", 0.1667, 0.6667, 0.1593], ["Ga", 0.3333, 1.0, 0.1593], ["Ga", 0.1667, 0.1667, 0.1593], ["Ga", 0.3333, 0.5, 0.1593], ["Ga", 0.5, 0.8333, 0.1593], ["Ga", 0.5, 0.3333, 0.1593], ["Ga", 0.6667, 0.6667, 0.1593], ["Ga", 0.8333, 1.0, 0.1593], ["Ga", 0.6667, 0.1667, 0.1593], ["Ga", 0.8333, 0.5, 0.1593], ["Ga", 0.0, 0.8333, 0.1593], ["Ga", 1.0, 0.3333, 0.1593], ["N", 0.0, 0.5, 0.1724], ["N", 0.1667, 0.8333, 0.1724], ["N", 0.0, 0.0, 0.1724], ["N", 0.1667, 0.3333, 0.1724], ["N", 0.3333, 0.6667, 0.1724], ["N", 0.3333, 0.1667, 0.1724], ["N", 0.5, 0.5, 0.1724], ["N", 0.6667, 0.8333, 0.1724], ["N", 0.5, 0.0, 0.1724], ["N", 0.6667, 0.3333, 0.1724], ["N", 0.8333, 0.6667, 0.1724], ["N", 0.8333, 0.1667, 0.1724], ["Ga", 0.0, 0.5, 0.2124], ["Ga", 0.1667, 0.8333, 0.2124], ["Ga", 0.0, 0.0, 0.2124], ["Ga", 0.1667, 0.3333, 0.2124], ["Ga", 0.3333, 0.6667, 0.2124], ["Ga", 0.3333, 0.1667, 0.2124], ["Ga", 0.5, 0.5, 0.2124], ["Ga", 0.6667, 0.8333, 0.2124], ["Ga", 0.5, 0.0, 0.2124], ["Ga", 0.6667, 0.3333, 0.2124], ["Ga", 0.8333, 0.6667, 0.2124], ["Ga", 0.8333, 0.1667, 0.2124], ["N", 0.1667, 0.6667, 0.2255], ["N", 0.3333, 1.0, 0.2255], ["N", 0.1667, 0.1667, 0.2255], ["N", 0.3333, 0.5, 0.2255], ["N", 0.5, 0.8333, 0.2255], ["N", 0.5, 0.3333, 0.2255], ["N", 0.6667, 0.6667, 0.2255], ["N", 0.8333, 1.0, 0.2255], ["N", 0.6667, 0.1667, 0.2255], ["N", 0.8333, 0.5, 0.2255], ["N", 0.0, 0.8333, 0.2255], ["N", 1.0, 0.3333, 0.2255], ["H", 0.3333, 1.0, 0.2463], ["H", 0.1667, 0.1667, 0.2463], ["H", 0.3333, 0.5, 0.2463], ["H", 0.5, 0.8333, 0.2463], ["H", 0.6667, 0.6667, 0.2463], ["H", 0.6667, 0.1667, 0.2463], ["H", 0.8333, 0.5, 0.2463], ["H", 0.0, 0.8333, 0.2463], ["H", 1.0, 0.3333, 0.2463], ["Si", 0.042, 0.9044, 0.9215], ["Si", 0.4287, 0.3956, 0.6706], ["O", 0.724, 0.1959, 0.9258], ["O", 0.4517, 0.7953, 0.7561], ["O", 0.675, 0.852, 0.6128], ["O", 0.9933, 0.7608, 0.9388], ["Si", 0.2176, 0.1422, 0.8224], ["Si", 0.9634, 0.0696, 0.9467], ["O", 0.2813, 0.5918, 0.6725], ["P", 0.2009, 0.6984, 0.9516], ["P", 0.1528, 0.4863, 0.7588], ["O", 0.5881, 0.1382, 0.866], ["Si", 0.8877, 0.7499, 0.8778], ["P", 0.6831, 0.4364, 0.6378], ["O", 0.5234, 0.781, 0.6562], ["O", 0.224, 0.5698, 0.7836], ["O", 0.8277, 0.4575, 0.934], ["O", 0.9453, 0.4378, 0.6108], ["O", 0.843, 0.265, 0.7822], ["O", 0.7794, 0.8072, 0.8768], ["O", 0.5309, 0.4872, 0.823], ["Si", 0.9296, 0.6929, 0.6387], ["Si", 0.1845, 0.5435, 0.8217], ["Si", 0.8355, 0.9937, 0.6225], ["P", 0.9433, 0.4412, 0.6421], ["O", 0.4913, 0.9385, 0.6138], ["O", 0.0141, 0.9597, 0.7488], ["O", 0.0054, 0.4695, 0.7508], ["Si", 0.5945, 0.617, 0.95], ["O", 0.9214, 0.7282, 0.8462], ["Si", 0.9722, 0.865, 0.8266], ["O", 0.6132, 0.3819, 0.862], ["Si", 0.5649, 0.9857, 0.8723], ["O", 0.4141, 0.4286, 0.8732], ["O", 0.9156, 0.9396, 0.9253], ["O", 0.7999, 0.7134, 0.7413], ["O", 0.9263, 0.2209, 0.8307], ["O", 0.545, 0.5706, 0.9183], ["Si", 0.2722, 0.1062, 0.6841], ["O", 0.1535, 0.3847, 0.9647], ["Si", 0.8546, 0.6136, 0.9313], ["O", 0.0192, 0.4761, 0.811], ["O", 0.1115, 0.0004, 0.8382], ["O", 0.4782, 0.7355, 0.7057], ["O", 0.8222, 0.3589, 0.8828], ["Si", 0.4786, 0.3784, 0.8487], ["P", 0.2886, 0.0616, 0.6242], ["O", 0.3703, 0.2252, 0.8364], ["O", 0.2676, 0.7765, 0.7202], ["O", 0.0078, 0.8387, 0.7958], ["O", 0.584, 0.7323, 0.8407], ["P", 0.3477, 0.1523, 0.9331], ["O", 0.4182, 0.1451, 0.6065], ["O", 0.0822, 0.3209, 0.7616], ["O", 0.6652, 0.4159, 0.6075], ["P", 0.9218, 0.8304, 0.7291], ["O", 0.0465, 0.0242, 0.9679], ["O", 0.3757, 0.2691, 0.6926], ["O", 0.857, 0.1072, 0.962], ["O", 0.7567, 0.3199, 0.8291], ["O", 0.2586, 0.5466, 0.7351], ["O", 0.204, 0.105, 0.7896], ["O", 0.8876, 0.8919, 0.7031], ["O", 0.5416, 0.0079, 0.9604], ["Si", 0.1277, 0.3579, 0.9323], ["O", 0.8194, 0.6208, 0.8992], ["O", 0.143, 0.3326, 0.6079], ["O", 0.3656, 0.1786, 0.9635], ["O", 0.9429, 0.9592, 0.6075], ["Si", 0.7306, 0.8605, 0.8508], ["O", 0.0362, 0.7934, 0.7178], ["O", 0.8262, 0.1252, 0.6119], ["O", 0.9977, 0.6004, 0.6503], ["P", 0.5487, 0.8277, 0.7818], ["O", 0.7485, 0.6166, 0.9557], ["O", 0.0547, 0.5843, 0.9647], ["O", 0.8474, 0.9034, 0.827], ["O", 0.5433, 0.6855, 0.7882], ["Si", 0.2643, 0.3182, 0.6216], ["O", 0.038, 0.864, 0.8898], ["Si", 0.8863, 0.3235, 0.8142], ["O", 0.2049, 0.029, 0.9255], ["P", 0.4315, 0.6608, 0.6768], ["P", 0.922, 0.2962, 0.7548], ["O", 0.2228, 0.7048, 0.8289], ["Si", 0.4021, 0.4379, 0.906], ["Si", 0.1134, 0.9561, 0.7744], ["O", 0.2927, 0.3583, 0.6533], ["O", 0.9375, 0.6961, 0.6063], ["Si", 0.511, 0.8103, 0.6231], ["O", 0.8601, 0.9867, 0.6553], ["O", 0.4011, 0.666, 0.6089], ["O", 0.2846, 0.0131, 0.7077], ["O", 0.4099, 0.3969, 0.6056], ["O", 0.2683, 0.4488, 0.9144], ["O", 0.2143, 0.9111, 0.7584], ["O", 0.9942, 0.3678, 0.6586], ["Si", 0.5691, 0.0634, 0.9299], ["O", 0.4798, 0.4841, 0.9666], ["O", 0.6854, 0.9508, 0.7789], ["Si", 0.2021, 0.8744, 0.7262], ["O", 0.4974, 0.5601, 0.6788], ["O", 0.1302, 0.434, 0.8496], ["O", 0.4585, 0.1199, 0.9223], ["O", 0.8501, 0.2123, 0.7313], ["O", 0.377, 0.2853, 0.9178], ["O", 0.2309, 0.8402, 0.9658], ["Si", 0.4982, 0.6123, 0.8189], ["Si", 0.3667, 0.7172, 0.7291], ["O", 0.1987, 0.7018, 0.9217], ["O", 0.051, 0.1972, 0.8727], ["O", 0.5442, 0.9554, 0.9049], ["O", 0.1153, 0.075, 0.6791], ["O", 0.6982, 0.9808, 0.8603], ["O", 0.3163, 0.671, 0.9636], ["O", 0.3246, 0.0648, 0.6552], ["O", 0.3364, 0.552, 0.8232], ["O", 0.7582, 0.5936, 0.6454], ["O", 0.4251, 0.8726, 0.8554], ["O", 0.3262, 0.9618, 0.8178], ["O", 0.7711, 0.3733, 0.649], ["O", 0.2084, 0.1441, 0.6219], ["O", 0.4584, 0.8389, 0.806], ["P", 0.3547, 0.853, 0.8268], ["O", 0.0023, 0.3776, 0.9204], ["Si", 0.8471, 0.346, 0.9153], ["O", 0.1598, 0.2539, 0.8246], ["Si", 0.959, 0.9469, 0.6729], ["Si", 0.6985, 0.3, 0.8603], ["O", 0.9794, 0.8285, 0.6573], ["O", 0.0787, 0.1956, 0.9284], ["P", 0.0681, 0.2728, 0.8474], ["O", 0.6309, 0.7675, 0.9617], ["O", 0.1987, 0.9133, 0.6135], ["O", 0.5462, 0.3726, 0.654]]}, "structure_after_r2scan": {"lattice_angstrom": [[9.567, 5.524, 0.0], [-9.567, 5.524, 0.0], [0.0, 0.0, 48.916]], "sites_fractional": [["Ga", 0.997, 0.4979, 0.5751], ["Ga", 0.1646, 0.8421, 0.5761], ["Ga", 0.9985, 0.0016, 0.5722], ["Ga", 0.1624, 0.3359, 0.5709], ["Ga", 0.3386, 0.6676, 0.5739], ["Ga", 0.3453, 0.1707, 0.571], ["Ga", 0.4891, 0.4918, 0.5736], ["Ga", 0.6692, 0.8356, 0.5719], ["Ga", 0.4985, 0.9976, 0.5768], ["Ga", 0.6682, 0.3421, 0.5729], ["Ga", 0.8432, 0.6721, 0.5736], ["Ga", 0.8334, 0.1676, 0.5749], ["N", 0.1671, 0.6705, 0.5645], ["N", 0.3351, 0.9965, 0.5603], ["N", 0.1713, 0.1678, 0.5608], ["N", 0.331, 0.5023, 0.5588], ["N", 0.5032, 0.8363, 0.56], ["N", 0.5043, 0.3368, 0.5584], ["N", 0.6663, 0.6634, 0.5633], ["N", 0.8318, 0.0025, 0.5589], ["N", 0.6643, 0.1694, 0.5633], ["N", 0.8367, 0.5035, 0.5601], ["N", 0.0042, 0.8394, 0.5592], ["N", 0.9941, 0.3334, 0.5598], ["Ga", 0.1666, 0.6675, 0.5221], ["Ga", 0.3337, 0.9982, 0.5208], ["Ga", 0.1672, 0.1664, 0.5206], ["Ga", 0.3334, 0.5008, 0.5199], ["Ga", 0.5003, 0.8343, 0.5206], ["Ga", 0.5008, 0.3339, 0.5195], ["Ga", 0.6667, 0.6658, 0.5214], ["Ga", 0.8331, 0.0008, 0.5199], ["Ga", 0.6658, 0.1663, 0.5219], ["Ga", 0.8341, 0.5004, 0.5206], ["Ga", 0.0014, 0.8344, 0.5202], ["Ga", 0.9982, 0.3331, 0.5204], ["N", 0.0, 0.5, 0.5074], ["N", 0.1667, 0.8333, 0.5074], ["N", 0.0, 0.0, 0.5074], ["N", 0.1667, 0.3333, 0.5074], ["N", 0.3333, 0.6667, 0.5074], ["N", 0.3333, 0.1667, 0.5074], ["N", 0.5, 0.5, 0.5074], ["N", 0.6667, 0.8333, 0.5074], ["N", 0.5, 0.0, 0.5074], ["N", 0.6667, 0.3333, 0.5074], ["N", 0.8333, 0.6667, 0.5074], ["N", 0.8333, 0.1667, 0.5074], ["Ga", 0.0, 0.5, 0.4674], ["Ga", 0.1667, 0.8333, 0.4674], ["Ga", 0.0, 0.0, 0.4674], ["Ga", 0.1667, 0.3333, 0.4674], ["Ga", 0.3333, 0.6667, 0.4674], ["Ga", 0.3333, 0.1667, 0.4674], ["Ga", 0.5, 0.5, 0.4674], ["Ga", 0.6667, 0.8333, 0.4674], ["Ga", 0.5, 0.0, 0.4674], ["Ga", 0.6667, 0.3333, 0.4674], ["Ga", 0.8333, 0.6667, 0.4674], ["Ga", 0.8333, 0.1667, 0.4674], ["N", 0.1667, 0.6667, 0.4543], ["N", 0.3333, 1.0, 0.4543], ["N", 0.1667, 0.1667, 0.4543], ["N", 0.3333, 0.5, 0.4543], ["N", 0.5, 0.8333, 0.4543], ["N", 0.5, 0.3333, 0.4543], ["N", 0.6667, 0.6667, 0.4543], ["N", 0.8333, 1.0, 0.4543], ["N", 0.6667, 0.1667, 0.4543], ["N", 0.8333, 0.5, 0.4543], ["N", 0.0, 0.8333, 0.4543], ["N", 1.0, 0.3333, 0.4543], ["Ga", 0.1667, 0.6667, 0.4143], ["Ga", 0.3333, 1.0, 0.4143], ["Ga", 0.1667, 0.1667, 0.4143], ["Ga", 0.3333, 0.5, 0.4143], ["Ga", 0.5, 0.8333, 0.4143], ["Ga", 0.5, 0.3333, 0.4143], ["Ga", 0.6667, 0.6667, 0.4143], ["Ga", 0.8333, 1.0, 0.4143], ["Ga", 0.6667, 0.1667, 0.4143], ["Ga", 0.8333, 0.5, 0.4143], ["Ga", 0.0, 0.8333, 0.4143], ["Ga", 1.0, 0.3333, 0.4143], ["N", 0.0, 0.5, 0.4012], ["N", 0.1667, 0.8333, 0.4012], ["N", 0.0, 0.0, 0.4012], ["N", 0.1667, 0.3333, 0.4012], ["N", 0.3333, 0.6667, 0.4012], ["N", 0.3333, 0.1667, 0.4012], ["N", 0.5, 0.5, 0.4012], ["N", 0.6667, 0.8333, 0.4012], ["N", 0.5, 0.0, 0.4012], ["N", 0.6667, 0.3333, 0.4012], ["N", 0.8333, 0.6667, 0.4012], ["N", 0.8333, 0.1667, 0.4012], ["Ga", 0.0, 0.5, 0.3612], ["Ga", 0.1667, 0.8333, 0.3612], ["Ga", 0.0, 0.0, 0.3612], ["Ga", 0.1667, 0.3333, 0.3612], ["Ga", 0.3333, 0.6667, 0.3612], ["Ga", 0.3333, 0.1667, 0.3612], ["Ga", 0.5, 0.5, 0.3612], ["Ga", 0.6667, 0.8333, 0.3612], ["Ga", 0.5, 0.0, 0.3612], ["Ga", 0.6667, 0.3333, 0.3612], ["Ga", 0.8333, 0.6667, 0.3612], ["Ga", 0.8333, 0.1667, 0.3612], ["N", 0.1667, 0.6667, 0.3481], ["N", 0.3333, 1.0, 0.3481], ["N", 0.1667, 0.1667, 0.3481], ["N", 0.3333, 0.5, 0.3481], ["N", 0.5, 0.8333, 0.3481], ["N", 0.5, 0.3333, 0.3481], ["N", 0.6667, 0.6667, 0.3481], ["N", 0.8333, 1.0, 0.3481], ["N", 0.6667, 0.1667, 0.3481], ["N", 0.8333, 0.5, 0.3481], ["N", 0.0, 0.8333, 0.3481], ["N", 1.0, 0.3333, 0.3481], ["H", 0.3333, 1.0, 0.3273], ["H", 0.1667, 0.1667, 0.3273], ["H", 0.3333, 0.5, 0.3273], ["H", 0.5, 0.8333, 0.3273], ["H", 0.6667, 0.6667, 0.3273], ["H", 0.6667, 0.1667, 0.3273], ["H", 0.8333, 0.5, 0.3273], ["H", 0.0, 0.8333, 0.3273], ["H", 1.0, 0.3333, 0.3273], ["Ga", 0.0116, 0.506, 0.9987], ["Ga", 0.1703, 0.8315, 0.0006], ["Ga", 0.0005, 0.9985, 0.003], ["Ga", 0.1649, 0.3392, 0.999], ["Ga", 0.3325, 0.6663, 0.0001], ["Ga", 0.3294, 0.1639, 0.0004], ["Ga", 0.4937, 0.4955, 0.0027], ["Ga", 0.6611, 0.8262, 0.9977], ["Ga", 0.4979, 0.9962, 0.9968], ["Ga", 0.667, 0.3299, 0.0056], ["Ga", 0.8284, 0.664, 0.0001], ["Ga", 0.8367, 0.1579, 0.9976], ["N", 0.1696, 0.6675, 0.0154], ["N", 0.3369, 0.0025, 0.0129], ["N", 0.1691, 0.1732, 0.0134], ["N", 0.3304, 0.5004, 0.0143], ["N", 0.5011, 0.8346, 0.0122], ["N", 0.4994, 0.329, 0.0136], ["N", 0.666, 0.6632, 0.0135], ["N", 0.8276, 0.9906, 0.0134], ["N", 0.6693, 0.1629, 0.0113], ["N", 0.8352, 0.5, 0.0112], ["N", 0.9987, 0.8265, 0.0126], ["N", 0.9931, 0.3309, 0.0126], ["Ga", 0.1677, 0.6668, 0.0537], ["Ga", 0.3346, 0.0002, 0.0526], ["Ga", 0.1677, 0.1692, 0.0531], ["Ga", 0.3316, 0.5004, 0.0534], ["Ga", 0.5001, 0.8334, 0.0521], ["Ga", 0.4985, 0.3325, 0.0538], ["Ga", 0.6671, 0.6677, 0.0532], ["Ga", 0.8313, 0.9983, 0.0528], ["Ga", 0.6672, 0.1635, 0.0526], ["Ga", 0.8359, 0.5018, 0.053], ["Ga", 0.0003, 0.832, 0.053], ["Ga", 0.9988, 0.3329, 0.0523], ["N", 0.0, 0.5, 0.0662], ["N", 0.1667, 0.8333, 0.0662], ["N", 0.0, 0.0, 0.0662], ["N", 0.1667, 0.3333, 0.0662], ["N", 0.3333, 0.6667, 0.0662], ["N", 0.3333, 0.1667, 0.0662], ["N", 0.5, 0.5, 0.0662], ["N", 0.6667, 0.8333, 0.0662], ["N", 0.5, 0.0, 0.0662], ["N", 0.6667, 0.3333, 0.0662], ["N", 0.8333, 0.6667, 0.0662], ["N", 0.8333, 0.1667, 0.0662], ["Ga", 0.0, 0.5, 0.1062], ["Ga", 0.1667, 0.8333, 0.1062], ["Ga", 0.0, 0.0, 0.1062], ["Ga", 0.1667, 0.3333, 0.1062], ["Ga", 0.3333, 0.6667, 0.1062], ["Ga", 0.3333, 0.1667, 0.1062], ["Ga", 0.5, 0.5, 0.1062], ["Ga", 0.6667, 0.8333, 0.1062], ["Ga", 0.5, 0.0, 0.1062], ["Ga", 0.6667, 0.3333, 0.1062], ["Ga", 0.8333, 0.6667, 0.1062], ["Ga", 0.8333, 0.1667, 0.1062], ["N", 0.1667, 0.6667, 0.1193], ["N", 0.3333, 1.0, 0.1193], ["N", 0.1667, 0.1667, 0.1193], ["N", 0.3333, 0.5, 0.1193], ["N", 0.5, 0.8333, 0.1193], ["N", 0.5, 0.3333, 0.1193], ["N", 0.6667, 0.6667, 0.1193], ["N", 0.8333, 1.0, 0.1193], ["N", 0.6667, 0.1667, 0.1193], ["N", 0.8333, 0.5, 0.1193], ["N", 0.0, 0.8333, 0.1193], ["N", 1.0, 0.3333, 0.1193], ["Ga", 0.1667, 0.6667, 0.1593], ["Ga", 0.3333, 1.0, 0.1593], ["Ga", 0.1667, 0.1667, 0.1593], ["Ga", 0.3333, 0.5, 0.1593], ["Ga", 0.5, 0.8333, 0.1593], ["Ga", 0.5, 0.3333, 0.1593], ["Ga", 0.6667, 0.6667, 0.1593], ["Ga", 0.8333, 1.0, 0.1593], ["Ga", 0.6667, 0.1667, 0.1593], ["Ga", 0.8333, 0.5, 0.1593], ["Ga", 0.0, 0.8333, 0.1593], ["Ga", 1.0, 0.3333, 0.1593], ["N", 0.0, 0.5, 0.1724], ["N", 0.1667, 0.8333, 0.1724], ["N", 0.0, 0.0, 0.1724], ["N", 0.1667, 0.3333, 0.1724], ["N", 0.3333, 0.6667, 0.1724], ["N", 0.3333, 0.1667, 0.1724], ["N", 0.5, 0.5, 0.1724], ["N", 0.6667, 0.8333, 0.1724], ["N", 0.5, 0.0, 0.1724], ["N", 0.6667, 0.3333, 0.1724], ["N", 0.8333, 0.6667, 0.1724], ["N", 0.8333, 0.1667, 0.1724], ["Ga", 0.0, 0.5, 0.2124], ["Ga", 0.1667, 0.8333, 0.2124], ["Ga", 0.0, 0.0, 0.2124], ["Ga", 0.1667, 0.3333, 0.2124], ["Ga", 0.3333, 0.6667, 0.2124], ["Ga", 0.3333, 0.1667, 0.2124], ["Ga", 0.5, 0.5, 0.2124], ["Ga", 0.6667, 0.8333, 0.2124], ["Ga", 0.5, 0.0, 0.2124], ["Ga", 0.6667, 0.3333, 0.2124], ["Ga", 0.8333, 0.6667, 0.2124], ["Ga", 0.8333, 0.1667, 0.2124], ["N", 0.1667, 0.6667, 0.2255], ["N", 0.3333, 1.0, 0.2255], ["N", 0.1667, 0.1667, 0.2255], ["N", 0.3333, 0.5, 0.2255], ["N", 0.5, 0.8333, 0.2255], ["N", 0.5, 0.3333, 0.2255], ["N", 0.6667, 0.6667, 0.2255], ["N", 0.8333, 1.0, 0.2255], ["N", 0.6667, 0.1667, 0.2255], ["N", 0.8333, 0.5, 0.2255], ["N", 0.0, 0.8333, 0.2255], ["N", 1.0, 0.3333, 0.2255], ["H", 0.3333, 1.0, 0.2463], ["H", 0.1667, 0.1667, 0.2463], ["H", 0.3333, 0.5, 0.2463], ["H", 0.5, 0.8333, 0.2463], ["H", 0.6667, 0.6667, 0.2463], ["H", 0.6667, 0.1667, 0.2463], ["H", 0.8333, 0.5, 0.2463], ["H", 0.0, 0.8333, 0.2463], ["H", 1.0, 0.3333, 0.2463], ["Si", 0.029, 0.9081, 0.9189], ["Si", 0.427, 0.4083, 0.6709], ["O", 0.7142, 0.2014, 0.9246], ["O", 0.4565, 0.8186, 0.7561], ["O", 0.6734, 0.8566, 0.6129], ["O", 0.984, 0.7662, 0.9365], ["Si", 0.1907, 0.1362, 0.8246], ["Si", 0.9558, 0.0716, 0.9464], ["O", 0.2796, 0.6053, 0.6729], ["P", 0.1932, 0.7022, 0.9514], ["P", 0.1377, 0.5203, 0.7562], ["O", 0.587, 0.1448, 0.8655], ["Si", 0.8682, 0.7422, 0.8761], ["P", 0.6806, 0.4448, 0.6379], ["O", 0.5223, 0.7907, 0.6565], ["O", 0.1672, 0.6399, 0.7733], ["O", 0.8259, 0.4626, 0.9335], ["O", 0.9428, 0.4433, 0.6111], ["O", 0.8467, 0.2764, 0.7817], ["O", 0.7495, 0.7864, 0.8749], ["O", 0.487, 0.4744, 0.8221], ["Si", 0.929, 0.7011, 0.6387], ["Si", 0.1574, 0.5388, 0.8314], ["Si", 0.8339, 0.9984, 0.6225], ["P", 0.9403, 0.4481, 0.6424], ["O", 0.4909, 0.9443, 0.6135], ["O", 0.0034, 0.9676, 0.7492], ["O", 0.9851, 0.4412, 0.7419], ["Si", 0.5893, 0.6193, 0.9494], ["O", 0.9023, 0.7189, 0.8447], ["Si", 0.9432, 0.8541, 0.825], ["O", 0.5966, 0.3825, 0.8598], ["Si", 0.5569, 0.9904, 0.8722], ["O", 0.3979, 0.4287, 0.8733], ["O", 0.9085, 0.9513, 0.9229], ["O", 0.7926, 0.7202, 0.7406], ["O", 0.9089, 0.2224, 0.8325], ["O", 0.5364, 0.5737, 0.9179], ["Si", 0.2699, 0.1179, 0.6842], ["O", 0.1435, 0.3965, 0.9655], ["Si", 0.8471, 0.6163, 0.93], ["O", 0.0166, 0.4763, 0.8134], ["O", 0.0701, 0.9954, 0.8384], ["O", 0.4751, 0.7495, 0.7063], ["O", 0.8134, 0.3687, 0.8819], ["Si", 0.4548, 0.372, 0.8485], ["P", 0.2863, 0.0703, 0.6246], ["O", 0.3445, 0.2137, 0.8386], ["O", 0.2682, 0.795, 0.7206], ["O", 0.9921, 0.8389, 0.7948], ["O", 0.539, 0.7168, 0.8417], ["P", 0.3344, 0.1531, 0.9323], ["O", 0.4163, 0.1523, 0.6069], ["O", 0.1029, 0.3711, 0.7689], ["O", 0.6624, 0.4215, 0.6076], ["P", 0.916, 0.8388, 0.7292], ["O", 0.0257, 0.0096, 0.9671], ["O", 0.373, 0.2809, 0.6926], ["O", 0.8529, 0.1137, 0.9619], ["O", 0.7486, 0.329, 0.828], ["O", 0.2598, 0.5617, 0.7353], ["O", 0.1817, 0.1094, 0.7916], ["O", 0.885, 0.9012, 0.7029], ["O", 0.5372, 0.0161, 0.9603], ["Si", 0.1201, 0.3631, 0.9332], ["O", 0.8068, 0.6162, 0.8981], ["O", 0.1428, 0.341, 0.6077], ["O", 0.3419, 0.1747, 0.9627], ["O", 0.9416, 0.964, 0.6076], ["Si", 0.6959, 0.84, 0.8496], ["O", 0.0338, 0.8052, 0.7187], ["O", 0.8259, 0.1302, 0.6116], ["O", 0.9953, 0.6073, 0.6505], ["P", 0.5174, 0.8324, 0.7855], ["O", 0.7411, 0.6172, 0.9543], ["O", 0.0476, 0.5899, 0.965], ["O", 0.8054, 0.8726, 0.8247], ["O", 0.5125, 0.6879, 0.7892], ["Si", 0.2643, 0.3278, 0.6217], ["O", 0.0177, 0.8624, 0.8875], ["Si", 0.877, 0.3257, 0.8138], ["O", 0.1937, 0.0322, 0.9226], ["P", 0.4291, 0.6732, 0.6777], ["P", 0.9416, 0.2918, 0.7567], ["O", 0.1991, 0.6978, 0.8388], ["Si", 0.3925, 0.4413, 0.9062], ["Si", 0.1004, 0.9632, 0.7748], ["O", 0.2926, 0.3717, 0.6532], ["O", 0.9389, 0.7033, 0.6064], ["Si", 0.5098, 0.8162, 0.6234], ["O", 0.8568, 0.9923, 0.6552], ["O", 0.3997, 0.6719, 0.6093], ["O", 0.2811, 0.0269, 0.7083], ["O", 0.4102, 0.4052, 0.6059], ["O", 0.2608, 0.4543, 0.9153], ["O", 0.2113, 0.9319, 0.7591], ["O", 0.99, 0.3745, 0.6592], ["Si", 0.5607, 0.0682, 0.9296], ["O", 0.4752, 0.4867, 0.9663], ["O", 0.6481, 0.9601, 0.7905], ["Si", 0.1999, 0.8897, 0.7272], ["O", 0.4947, 0.5717, 0.6798], ["O", 0.1099, 0.4257, 0.8566], ["O", 0.4471, 0.1213, 0.9224], ["O", 0.8951, 0.1703, 0.7396], ["O", 0.37, 0.2891, 0.9174], ["O", 0.2212, 0.8445, 0.9648], ["Si", 0.4576, 0.6019, 0.8183], ["Si", 0.3639, 0.7325, 0.73], ["O", 0.1886, 0.6989, 0.9215], ["O", 0.0096, 0.1788, 0.8757], ["O", 0.5352, 0.9601, 0.9047], ["O", 0.1127, 0.0848, 0.6787], ["O", 0.6798, 0.9697, 0.8598], ["O", 0.3118, 0.6791, 0.9634], ["O", 0.3227, 0.0742, 0.6556], ["O", 0.2914, 0.5421, 0.818], ["O", 0.7568, 0.6027, 0.6449], ["O", 0.4138, 0.8847, 0.8558], ["O", 0.2748, 0.9437, 0.8217], ["O", 0.7681, 0.3816, 0.6493], ["O", 0.2072, 0.1536, 0.6224], ["O", 0.3974, 0.8169, 0.8059], ["P", 0.3202, 0.8466, 0.8301], ["O", 0.9921, 0.3735, 0.9196], ["Si", 0.8396, 0.3501, 0.9142], ["O", 0.143, 0.2547, 0.8298], ["Si", 0.9571, 0.955, 0.673], ["Si", 0.6894, 0.3074, 0.8592], ["O", 0.978, 0.8362, 0.6575], ["O", 0.0829, 0.2032, 0.9312], ["P", 0.041, 0.2624, 0.8511], ["O", 0.6265, 0.7694, 0.9617], ["O", 0.1968, 0.922, 0.6139], ["O", 0.5444, 0.3846, 0.6542]]}, "definitions": "The barrier for holes is the channel's valence edge less the insulator's, and that for electrons is the insulator's conduction edge less the channel's. By our own rule, the glass's valence edge passes over one filled level for every 20 anions, which in oxides usually puts it 0.2 to 0.7 eV under the highest, and with nitrogen can put it further. Its conduction edge passes over up to as many empty levels that are spread over fewer than ten atoms.", "run_times": ["r²SCAN and HSE06 on the channel's crystal (4 atoms): 11 s on 16 vCPUs (Intel Xeon).", "melt, quench and vibrations of the glass with PET-MAD, 6 runs (107 atoms): 1,689 to 2,292 s each on 4 vCPUs (AMD EPYC).", "r²SCAN relaxation of the glass in the DFT code, 6 runs (107 atoms): 137 to 376 s each on 16 vCPUs (AMD EPYC).", "levels of the glass in the DFT code, once with HSE06 and twice with dielectric-dependent PBE0, 6 runs (107 atoms): 205 to 397 s each on 16 vCPUs (AMD EPYC, Intel Xeon).", "melt and quench of the insulator on the channel with PET-MAD, 10 runs (303 atoms): 661 to 2,036 s each on 16 vCPUs (AMD EPYC, Intel Xeon).", "r²SCAN relaxation of the stack in the DFT code, 10 runs (393 atoms): 378 to 1,848 s each on 16 vCPUs (AMD EPYC, Intel Xeon)."]}